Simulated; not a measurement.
{"formula": "GdAgGe", "space_group": "P-62m", "property": "relaxed structure and ground state", "method": {"name": "r²SCAN+D3", "program": "dft", "in_general": "The crystal is relaxed with density functional theory in a plane-wave PAW code, using r²SCAN+D3, with spin. That is r²SCAN, a meta-GGA functional, with the D3(BJ) correction for dispersion forces. DFT starts from a learned potential's guess (PET-MAD or PET-OMat) where that lies near the starting structure, and from the starting structure too where the guess goes far. A few collinear magnetic orders are tried wherever a moment survives, and the relaxation keeps the starting symmetry unless such an order lowers it. All this is at 0 K, for perfectly ordered crystals, without zero-point energy, spin–orbit coupling or a Hubbard U. D3 adds an attraction between pairs of atoms, whose strength goes by their elements and their numbers of neighbours. It is used with Becke–Johnson damping and without its three-body term. D4 has one, but its pair terms differ too, since they depend on charges and have other fitted numbers. In the binding between layers, chains or molecules, that difference outweighed the triples in about half of 38 crystals that we compared. For some elements the pairs' strength can change abruptly with the number of neighbours, which put steps of up to 75 meV per atom in the energies of their measured crystals as we scaled the cells. Such steps turned up with Cr, Mn, Fe, Co, Ni, Ge, Mo, Tc, Ru, Pd, In, Sn, W, Re, Tl and Pb, though seldom with some of them."}, "notes": ["The dispersion term of r²SCAN+D3 can change abruptly with an atom's number of neighbours. As we scaled measured crystals' cells, this put steps of up to 5 meV per atom in the energies of some with Ge. We didn't check this crystal or its elements' references for such a step. One could make its cell and energy wrong."], "values": {"volume_Å3_per_atom": 20.67, "density_g_per_cm3": 9.04, "formation_energy_eV_per_atom": -0.696, "band_gap_eV": 0.0, "magnetic_order": "antiferromagnetic", "net_spin_moment_μB_per_formula_unit": 0.0, "largest_atomic_spin_moment_μB": 7.09}, "structure": {"cell": {"a": 7.138, "c": 4.217}, "sites": [["Gd", "3f", 0.4158, 0, 0], ["Ag", "3g", 0.7506, 0, 0.5], ["Ge", "1a", 0, 0, 0], ["Ge", "2d", "1/3", "2/3", 0.5]], "relaxed_in": "r²SCAN+D3", "starting_structure": "a measured one from the Crystallography Open Database", "before_relaxation": {"space_group": "P-62m", "cell": {"a": 7.165, "c": 4.234}, "sites": [["Gd", "3f", 0.4167, 0, 0], ["Ag", "3g", 0.7513, 0, 0.5], ["Ge", "1a", 0, 0, 0], ["Ge", "2d", "1/3", "2/3", 0.5]]}}, "measured": ["Measured at an unlisted temperature: a = 7.165 Å and c = 4.234 Å (Gibson et al., Journal of Alloys and Compounds, 1996; COD 1509361). The relaxed volume is 1.1% smaller. In the measured cell, the relaxed fractional coordinates put every atom within 0.01 Å of its measured place."], "notes_on_the_results": {"notes": ["Relaxed GdAgGe: space group P-62m, 9 atoms in the primitive cell, 20.67 Å³ per atom, 9.04 g/cm³", "Neighbours: Gd has 5 Ge (1 at 2.97 and 4 at 3.01 Å), 6 Ag (2 at 3.19 and 4 at 3.34 Å) and 4 Gd at 3.72 Å. Ag has 4 Ge (2 at 2.73 and 2 at 2.76 Å), 2 Ag at 3.08 Å and 6 Gd (2 at 3.19 and 4 at 3.34 Å). Ge1 has 6 Ag at 2.76 Å and 3 Gd at 2.97 Å. Ge2 has 3 Ag at 2.73 Å and 6 Gd at 3.01 Å.", "Formation energy: −0.696 eV per atom, from ferromagnetic hcp Gd (space group P6_3/mmc), fcc Ag (space group Fm-3m) and Ge (space group Fd-3m).", "Magnetism: undecided, since the lowest states are too close to rank with confidence. One has a net moment of 2.4 μB per formula unit, and the results here are for another, which is antiferromagnetic, with no net moment. Spins are opposed in 1/3 of the Gd–Gd pairs at 3.72 Å and in none at 4.22 Å. The spins form (100) layers 1.0 to 2.6 Å apart, three up and three down. The moments within atomic spheres, whose radii are about 0.4 of each atom's shortest bond and so grow with it, are Gd ±7.09; Ge2 ±0.07 and ±0.02 μB.", "This is the lowest state found from nine collinear starts. On the structure relaxed from parallel spins, rougher runs with fewer k-points give the states these energies in meV per Gd, by the share of Gd–Gd pairs that are opposed: this order (1/3 at 3.72 Å, none at 4.22 Å and 2/3 at 5.14 Å), −10.0; 2/3 at 3.72 Å, none at 4.22 Å and 2/3 at 5.14 Å, −8.3; 2/3 at 3.72 Å, none at 4.22 Å and none at 5.14 Å, −5.6; none at 3.72 Å, all at 4.22 Å and none at 5.14 Å, −3.6; parallel, 0. With the full k-points, and relaxed only where that promised a gain, this state lies 11.0 meV per Gd below parallel spins. Relaxing this order promised next to no gain, so its structure is the one to which the parallel start relaxed. The list leaves out further states, from −2.9 up.", "Band gap (r²SCAN+D3): none, as the valence and conduction bands overlap, by at least 0.29 eV. The density of states at the Fermi level, averaged over about 0.1 eV, is 0.08 per eV per atom."]}, "run_times": {"this_calculation": ["r²SCAN+D3 single point, 9 runs (spin-polarised): from 13 s (9 atoms, 225 k-points, light settings) to 37 s (9 atoms, 588 k-points) on 4 vCPUs (AMD EPYC), summing to 3.4 min.", "r²SCAN+D3 single point, 8 runs (spin-polarised): from 18 s (18 atoms, 5×5×5 k-mesh, light settings) to 54 s (18 atoms, 288 k-points) on 16 vCPUs (AMD EPYC), summing to 4.6 min.", "r²SCAN+D3 relaxation (9 atoms, 225 k-points, spin-polarised, 5 steps): 18 s on 16 vCPUs (AMD EPYC).", "r²SCAN+D3 single point with band energies, 3 runs (18 atoms, 288 k-points, spin-polarised): from 64 s (bands at 38 k-points) to 2.0 min (bands at 182 k-points) on 16 vCPUs (AMD EPYC), summing to 4.6 min.", "s-dftd3, D3 dispersion energies at several volumes (9 atoms): 1 s on 4 vCPUs (Intel Xeon).", "Together these used 2.8 vCPU-hours."]}}